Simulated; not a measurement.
{"formula": "VFeCoIr", "space_group": "Pmmm", "property": "plasma frequency and Fermi velocity", "method": {"name": "r²SCAN", "program": "The DFT code and BoltzTraP2 26.3.1", "known_error": "In our tests on 28 metals, its plasma frequencies missed the measured ones by 13% in the median and were mostly too high, most of all in the magnets Fe and FeSn, at 1.7 and 2.6 times the measured."}, "notes": ["BoltzTraP2 interpolated the bands from 637 irreducible k-points. The sums over the Fermi surface are at 300 K, without spin–orbit coupling. The plasma frequency is Drude's, unscreened. All electrons are taken to have one mean free path λ, which isn't calculated. Correlations that make electrons heavier are left out.", "These are the figures of the magnetic order that is given, and can change much with that order.", "The remaining notes are on the crystal's structure and ground state.", "r²SCAN puts the magnetic metals Cr, Fe and Co too low in energy beside many of their compounds, so one that has been made can seem unstable, most of all where that element is among its competing phases.", "r²SCAN can give a metal moments that are too large, or that the real one lacks, and can choose the wrong order."], "values": {"plasma_frequency_eV": 4.83, "rms_fermi_velocity_1e5_m_per_s": 3.89, "resistivity_times_mean_free_path_1e-16_ohm_m2": 9.1, "lowest_plasma_frequency_eV": 4.3, "highest_plasma_frequency_eV": 5.32, "resistivity_times_mean_free_path_along_best_axis_1e-16_ohm_m2": 7.35, "resistivity_times_mean_free_path_along_worst_axis_1e-16_ohm_m2": 12.4, "spin_polarisation_of_current_percent": -54}, "structure": {"cell": {"a": 3.622, "b": 3.681, "c": 3.749}, "sites": [["V", "1a", 0, 0, 0], ["Fe", "1g", 0, 0.5, 0.5], ["Co", "1d", 0.5, 0, 0.5], ["Ir", "1f", 0.5, 0.5, 0]], "relaxed_in": "r²SCAN", "starting_structure": "a calculated one from the Alexandria database"}, "ground_state": {"method": "r²SCAN", "program": "dft", "energy_above_hull_meV_per_atom": 165, "magnetic_order": "ferrimagnetic"}, "notes_on_the_results": {"notes": ["The plasma frequency is 5.32 eV along c, 4.82 along b and 4.30 along a, with a root mean square of 4.83.", "The resistivity times λ is 7.35 × 10⁻¹⁶ Ω m² along c, 8.87 along b and 12.4 along a, with a harmonic mean of 9.10.", "The mean plasma frequency is 2.31 eV for the majority spin and 4.24 eV for the minority spin, which add in squares. In these sums the two spins have 0.08 and 0.66 states per eV and atom, with root-mean-square velocities of 5.53 and 3.62 × 10⁵ m/s. With one relaxation time, the current's spin polarisation is 54%, in favour of the minority spin."]}, "run_times": {"this_property": ["r²SCAN single point with band energies, 3 runs (4 atoms, 4,056 k-points, spin-polarised): from 16 s (bands at 250 k-points) to 23 s (bands at 637 k-points) on 16 vCPUs (AMD EPYC), summing to 57 s.", "BoltzTraP2, band interpolation and Boltzmann transport, 2 runs (4 atoms, 12 bands): 18 s (250 irreducible k-points) and 24 s (637 irreducible k-points) on 4 vCPUs (AMD EPYC).", "Together these used 18 vCPU-minutes."]}}